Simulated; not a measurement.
{"formula": "Gd3AmZr4O14", "space_group": "R-3m", "property": "band gap", "method": {"name": "HSE06, without phonons or spin–orbit coupling", "program": "our DFT code", "known_error": "We have no test on such magnets, and in our tests on four magnetic dioxides of actinides HSE06 missed the measured gap by 0.3 eV on average."}, "notes": ["The least direct gap is taken within one spin.", "With americium this gap may depend on the code: in our one test, of its diiodide, VASP's was 0.4 eV narrower than our DFT code's.", "Spin–orbit coupling, which is left out, splits a partly filled f shell, and may change this gap markedly.", "The remaining notes are on the crystal's structure and ground state.", "Nearly all the compounds of Am from which the hull is built are copies of like elements' compounds, so a missing competing phase is likelier than usual.", "A partly filled 5f shell has several states in r²SCAN, and a calculation can end in one that is up to 0.1 eV per atom above the lowest, with another gap and another ranking of the magnetic orders. In our tests against measurement, r²SCAN bound trivalent americium too weakly, by about 0.8 eV for each Am atom, and tetravalent by 0.4. So it can make americium divalent where it really isn't.", "The ground state's moments on americium are the spins alone, without the orbital moments that spin–orbit coupling brings. In trivalent americium, the usual kind, the orbital moment cancels the spin, so americium may really have no moment.", "r²SCAN puts the filled 5f levels of americium too high and the empty ones too low, so the real gap may be much wider than r²SCAN's, as it was by 1.5 to 2 eV in our tests of three dioxides.", "r²SCAN can choose the wrong magnetic order, or give one to a crystal that really has none."], "caution": "The crystal's structure or ground state is in some doubt; see the notes after the results.", "structure": {"cell": {"a": 7.492, "c": 18.351}, "sites": [["Gd", "9d", 0.5, 0, 0.5], ["Am", "3a", 0, 0, 0], ["Zr", "3b", 0, 0, 0.5], ["Zr", "9e", 0.5, 0, 0], ["O", "6c", 0, 0, 0.1269], ["O", "18h", 0.1413, 0.8587, 0.4456], ["O", "18h", 0.1411, 0.8589, 0.6965]], "relaxed_in": "r²SCAN", "starting_structure": "a guess, made by putting other elements into another crystal's structure, with its cell estimated from like compounds, by learned potentials and a fit to DFT's volumes"}, "values": {"band_gap_eV": 3.44, "gap_type": "between opposite spins", "valence_top_at": "Γ", "conduction_bottom_at": "Γ", "least_direct_gap_eV": 3.47, "least_direct_gap_at": "Γ", "band_gap_with_spin_orbit_eV": null}, "ground_state": {"method": "r²SCAN", "program": "our DFT code", "energy_above_hull_meV_per_atom": 15, "band_gap_eV": 0.92, "band_gap_with_spin_orbit_eV": 0.81, "magnetic_order": "ferrimagnetic", "kind_of_order_is_decided_in_this_method": false}, "notes_on_the_results": {"notes": ["The valence top is in the minority spin, and the conduction bottom in the other.", "HSE06 with spin–orbit coupling isn't set up here for magnets. The change that the coupling makes in r²SCAN would leave a gap of 3.34 eV, but what it does to this partly filled shell there needn't hold in HSE06.", "The remaining notes are on the crystal's structure and ground state.", "The magnetic order is undecided, since the lowest states are too close to rank with confidence.", "The gap depends on the order: in r²SCAN and on the same k-points, another state, with opposed spins and no net moment, has a gap that is 0.05 eV wider."]}, "run_times": {"this_property": ["Our DFT code, HSE06 single point with band energies, 2 runs (22 atoms, 3×3×3 k-mesh, bands at 3 k-points, spin-polarised): 3.7 to 4.2 min each on 16 vCPUs (Intel Xeon).", "Our DFT code, PBEsol+U single point, 2 runs (22 atoms, 2×2×2 k-mesh, spin-polarised): 16 to 22 s each on 4 vCPUs (Intel Xeon).", "Our DFT code, PBEsol+U search for the lowest filling of the orbitals (22 atoms, 2×2×2 k-mesh, spin-polarised, light settings): 20 s on 4 vCPUs (Intel Xeon).", "Together these used 2.2 vCPU-hours."]}}